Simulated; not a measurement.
{"formula": "BiCd4O(BO3)3", "space_group": "Cm", "property": "lattice thermal conductivity", "of": {"temperature_K": 300}, "method": {"name": "harmonic phonons by finite displacements in r²SCAN", "program": "Our DFT code for the forces and phonopy 4.13 for the interpolation, with our own scripts for the force constants and sums", "known_error": "In our tests of r²SCAN, 11 of 136 crystals with a measured structure had an imaginary mode, and in 7 crystals whose lowest mode was at 20i to 73i cm⁻¹, VASP's lay within 9 cm⁻¹ of it."}, "notes": ["The vibrations are calculated without spin–orbit coupling, which can shift them with such heavy atoms."], "caution": "Some of these results are doubtful; see the notes after them.", "values": {"conductivity_W_per_m_K": null}, "structure": {"cell": {"a": 8.003, "b": 15.795, "c": 3.533, "beta": 99.86}, "sites": [["Bi", "2a", 0.0052, 0, -0.0053], ["Cd", "4b", 0.1482, 0.3854, 0.3417], ["Cd", "4b", 0.272, 0.1814, 0.6478], ["B", "2a", 0.3859, 0, 0.719], ["B", "4b", 0.4583, 0.3012, 0.0948], ["O", "2a", 0.213, 0, 0.5936], ["O", "2a", 0.8183, 0, 0.4242], ["O", "4b", 0.098, 0.1464, 0.0827], ["O", "4b", 0.3008, 0.3229, 0.898], ["O", "4b", 0.4785, 0.2298, 0.3165], ["O", "4b", 0.4696, 0.0763, 0.7789]], "relaxed_in": "r²SCAN", "starting_structure": "a measured one from the Crystallography Open Database"}, "ground_state": {"method": "r²SCAN", "program": "our DFT code", "energy_above_hull_meV_per_atom": 3, "magnetic_order": "none"}, "notes_on_the_results": {"notes": ["No conductivity was calculated, since the Boltzmann equation needs every phonon to be real.", "There are imaginary modes at 4 of the 6 wavevectors that were calculated. The lowest calculated mode is 46i cm⁻¹ at Γ. It has 61% of its kinetic energy on O and 30% on Cd. O moves furthest. So the crystal would distort at 0 K, unless zero-point motion prevents it. Heat can make such a structure stable, which harmonic phonons can't show.", "The remaining notes are on the crystal's structure and ground state.", "Without spin–orbit coupling, a wide gap in r²SCAN of an oxide of Bi is typically within about 10% of the measured edge of absorption."]}, "run_times": {"this_property": ["Our DFT code, r²SCAN single point (18 atoms, 80 k-points): 35 s on 4 vCPUs (AMD EPYC).", "Our DFT code, r²SCAN single point, 253 runs: from 6 s (18 atoms, 80 k-points) to 28 s (36 atoms, 40 k-points) on 16 vCPUs (AMD EPYC), summing to 72 min.", "Our DFT code, r²SCAN DFPT permittivity and Born charges with their ground state (18 atoms, 48 k-points, further k-points of its own for the field's response): 32 s on 4 vCPUs (AMD EPYC 9R45).", "phonopy, phonon spectrum and thermal properties from given force constants (18 atoms): 25 s on 4 vCPUs (Intel Xeon).", "phonopy, phonon density of states from given force constants (18 atoms): 10 s on 4 vCPUs (Intel Xeon).", "Together these used 19 vCPU-hours."]}}